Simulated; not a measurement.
{"formula": "Tl3Sr2PaS6", "space_group": "C2/m", "property": "band gap", "method": {"name": "HSE06, without phonons or spin–orbit coupling, but for the values that name the coupling", "program": "dft", "known_error": "In our three tests on gaps that end in an empty f level, HSE06 without spin–orbit coupling lay 0 to 1.1 eV above the measured optical gap."}, "notes": ["The change that spin–orbit coupling makes to the gap is from HSE06 made self-consistent with it.", "Coordinates of k are in the reciprocal axes of the conventional cell.", "The remaining notes are on the crystal's structure and ground state.", "Few compounds of Pa have been made, so a missing competing phase is likelier than usual."], "structure": {"cell": {"a": 7.303, "b": 12.575, "c": 7.701, "beta": 107.99}, "sites": [["Tl", "2a", 0, 0, 0], ["Tl", "4g", 0, 0.3307, 0], ["Sr", "4h", 0, 0.1659, 0.5], ["Pa", "2d", 0, 0.5, 0.5], ["S", "4i", 0.2718, 0, 0.7153], ["S", "8j", 0.2182, 0.3504, 0.7048]], "relaxed_in": "r²SCAN+rVV10", "starting_structure": "a calculated one from the Alexandria database"}, "values": {"band_gap_eV": 2.63, "gap_type": "indirect, but nearly direct", "valence_top_at": "zone-boundary point k = (0, 0, 0.5)", "conduction_bottom_at": "zone-boundary point k = (0.5, 0.5, −0.5)", "least_direct_gap_eV": 2.65, "least_direct_gap_at": "zone-boundary point k = (0, 0, 0.5)", "band_gap_with_spin_orbit_eV": 2.53, "least_direct_gap_with_spin_orbit_eV": 2.56}, "ground_state": {"method": "r²SCAN+rVV10", "program": "dft", "energy_above_hull_meV_per_atom": 0, "band_gap_eV": 1.81, "band_gap_with_spin_orbit_eV": 1.69, "magnetic_order": "none"}, "run_times": {"this_property": ["HSE06 single point with band energies, 2 runs (12 atoms): 40 s (18 k-points, bands at 1 k-point) and 2.2 min (30 k-points, bands at 5 k-points) on 16 vCPUs (AMD EPYC).", "HSE06+SOC single point with band energies (12 atoms, 18 k-points, bands at 1 k-point): 7.7 min on 16 vCPUs (AMD EPYC).", "Together these used 2.8 vCPU-hours."]}}